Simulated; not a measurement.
{"formula": "AgP15", "space_group": "P-1", "property": "point defect", "of": {"defect": "Si on P's site", "site": ["P", "2i", 0.3667, 0.5488, 0.6286]}, "method": {"name": "r²SCAN+rVV10 supercell at one k-point, searched from several starting structures in PBEsol, corrected for its size, and set against HSE06's band edges", "program": "VASP 6.6.1, with our DFT code for the band edges and the permittivity, and pydefect 0.10.1 for the correction", "known_error": "Twenty-four acceptors' levels were 0.26 eV from measured ones on average, and mostly too deep; formation energies were 0.5 eV off for Schottky and Frenkel pairs, nearly all in halides, and a like calculation of neutral oxygen vacancies was 0.8 eV off."}, "notes": ["Only the nearest neighbours are listed, so longer bonds may be left out.", "The remaining notes are on the crystal's structure and ground state.", "The gap in r²SCAN+rVV10 is typically 20 to 30% too narrow, by our tests."], "values": {"host_band_gap_eV": 1.65, "stable_charges": [0, -1], "transition_levels": [{"charges": "0/-1", "above_valence_band_eV": 0.74, "below_conduction_band_eV": 0.91}], "formation_energy_with_fermi_level_at_valence_band_top_eV": {"+1": 1.3, "0": 1.04, "-1": 1.78}, "formation_energy_with_fermi_level_in_mid_gap_eV": 0.95, "growth_for_these_energies": {"favours_the_defect": "most", "chemical_potentials_from_elements_at_0_K_eV": {"Si": -0.52, "P": 0.0}, "in_equilibrium_with": ["the phases into which the crystal would decompose, in its place", "solid Ag₃P₁₁ from the Materials Project", "solid SiP₂ from the Materials Project"]}, "unpaired_electrons": {"0": 1, "-1": 0}, "capture_of_a_carrier": {"charge_before": 0, "captures": "electron", "zero_phonon_line_eV": 0.91, "relaxation_energy_eV": 0.13, "mean_phonon_energy_meV": 31, "huang_rhys_factor": 4.2, "classical_barrier_to_nonradiative_capture_eV": 1.16, "emission_peak_if_radiative_eV": 0.78, "emission_width_at_300_K_eV": 0.2}}, "structure": {"cell": {"a": 6.986, "b": 8.995, "c": 11.19, "alpha": 100.17, "beta": 99.12, "gamma": 106.04}, "sites": [["Ag", "2i", 0.1678, 0.2754, 0.5006], ["P", "2i", 0.0398, 0.8372, 0.3475], ["P", "2i", 0.0568, 0.4525, 0.2275], ["P", "2i", 0.1099, 0.2362, 0.8538], ["P", "2i", 0.1206, 0.6519, 0.6434], ["P", "2i", 0.1682, 0.8271, 0.0722], ["P", "2i", 0.1813, 0.4949, 0.9027], ["P", "2i", 0.1966, 0.0773, 0.1479], ["P", "2i", 0.2446, 0.6856, 0.3464], ["P", "2i", 0.2684, 0.0797, 0.3506], ["P", "2i", 0.2797, 0.8825, 0.7758], ["P", "2i", 0.3667, 0.5488, 0.6286], ["P", "2i", 0.4111, 0.7758, 0.21], ["P", "2i", 0.459, 0.5674, 0.8262], ["P", "2i", 0.449, 0.9979, 0.651], ["P", "2i", 0.4857, 0.177, 0.095]], "relaxed_in": "r²SCAN+rVV10", "starting_structure": "a calculated one from the Materials Project"}, "ground_state": {"method": "r²SCAN+rVV10", "program": "our DFT code", "energy_above_hull_meV_per_atom": 6, "magnetic_order": "none"}, "notes_on_the_results": {"notes": ["Charges from +1 to −1 were calculated, in a supercell of 64 atoms whose images lie 9.7 Å apart. There, at one k-point, VASP relaxed nine defect structures with PBEsol, and then, with r²SCAN+rVV10, the best at each charge that the defect held. A relaxation stops, often at its first step in the second functional, once it is predicted to gain under 4 meV more in the first or 8 meV in the second, and that gain is counted. One that runs out of steps may have up to 50 meV left. The size correction (after Kumagai and Oba) uses a static permittivity of 8.7 to 13.1 by axis. Of three sites it is on the one that is lowest at a charge of −1, by 0.12 and 0.16 eV in PBEsol. Its other charges were started only there, and on another site its levels may differ. Of the 15 sites that P has, only three were calculated.", "Aligned by the mean electrostatic potential, HSE06's valence-band top lies 0.28 eV below r²SCAN+rVV10's, and its conduction-band bottom 0.21 eV above r²SCAN+rVV10's, whose gap is 1.16 eV with the supercell's settings. Unless it is said below, a deep level stays put while those edges move, so its depth changes by that edge's shift.", "No positive state was found to be stable in the gap (though the crossing (+1/0) lies only 0.26 eV inside the valence band).", "At a charge of −1, it has 3 P at 2.30 to 2.39 Å and 1 Ag at 2.48 Å, where P had 2 P at 2.17 Å and 1 Ag at 2.50 Å, and one P atom has moved 1.0 Å towards the defect's site. At a charge of 0, with one unpaired electron and 56% of the atoms' spin on one P, one Ag and one Si, it has 3 P at 2.28 to 2.40 Å and 1 Ag at 2.48 Å, where P had 2 P at 2.17 Å and 1 Ag at 2.50 Å, and lies 0.3 Å off the site, and one P atom has moved 1.0 Å towards the defect's site.", "At a charge of +1 it or the atoms near it can rearrange, but the best such structure that was found misses being stable by 0.26 eV where it comes nearest: it has 2 P at 2.28 Å and 1 Ag at 2.41 Å, where P had 2 P at 2.17 Å and 1 Ag at 2.50 Å, and lies 0.3 Å off the site.", "These energies put the crystal 6 meV per atom above its competing phases, which is within the functional's error, so the chemical potentials are those at which those phases coexist.", "At a charge of 0 the defect can capture an electron from the conduction-band bottom, which frees 0.91 eV. The atoms then move, by 2.5 amu^½ Å in mass-weighted distance, and give 0.13 eV to phonons, so the emission peaks at 0.78 eV. By the forces that set off that motion, the phonons' mean energy is 31 meV, and so the Huang–Rhys factor is 4.2. That makes the band 0.15 eV wide at half its height in the cold, and 0.20 eV at 300 K. The two states' parabolas cross 1.2 eV up, which is the classical barrier to capture without light. Any error in HSE06's gap passes into these energies. Stiff modes rule the phonons' mean energy, so the Huang–Rhys factor is a lower bound. In our tests in GaN, this method's emission peaks were 0.15 to 0.9 eV too low."]}, "run_times": {"this_property": ["Our DFT code, r²SCAN single point (32 atoms, 18 k-points): 18 s on 4 vCPUs (Intel Xeon 6975P-C).", "Our DFT code, r²SCAN single point (32 atoms, 72 k-points): 4 s on one H100 GPU.", "Our DFT code, r²SCAN single point with band energies, 3 runs (32 atoms, 18 k-points): from 4 s (bands at 30 k-points) to 5 s (bands at 82 k-points) on one H100 GPU, summing to 14 s.", "Our DFT code, r²SCAN single point with band energies (32 atoms, 18 k-points, bands at 15 k-points): 47 s on 4 vCPUs (Intel Xeon 6975P-C).", "Our DFT code, r²SCAN single point with band energies, 2 runs (32 atoms): 8 s (18 k-points, bands at 15 k-points) and 19 s (30 k-points, bands at 4 k-points) on 16 vCPUs.", "Our DFT code, HSE06 single point with band energies (32 atoms, 18 k-points, bands at 4 k-points): 8.5 min on 32 vCPUs (Intel Xeon).", "Our DFT code, r²SCAN DFPT Γ-point phonons, permittivity and Born charges with their ground state (32 atoms, 48 k-points, 480-point k-mesh for the field's response in a reduced basis): 62 min on 32 vCPUs (AMD EPYC).", "pydefect, finite-size charge corrections, 10 runs: 2 to 4 s each on 4 vCPUs (Intel Xeon), summing to 30 s.", "Its runs, timed or not, include those on the perfect crystal, and any on an element, but not those behind its hull of competing phases."]}}